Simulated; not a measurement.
{"formula": "Na2Fe2OSe2", "space_group": "I4/mmm", "property": "lattice thermal conductivity", "of": {"temperature_K": 600}, "method": {"name": "the phonons' Boltzmann equation with three-phonon, four-phonon and isotope scattering but none by spins, and wave-like tunnelling between branches, on forces from r²SCAN", "program": "The DFT code, phono3py 4.13 and FourPhonon 1.3, with our own scripts for the force constants", "known_error": "In our tests near 300 K, some in PBEsol, crystals that were too anharmonic for this method or had imaginary modes came out at 0.3 to 4 times the measured value."}, "notes": ["The crystal is taken as perfectly ordered, and any mixing of its elements on one kind of site, as in a solid solution, would usually lower the conductivity, and greatly if their masses differ widely.", "Wavevectors q are in the reciprocal axes of the conventional cell.", "The remaining notes are on the crystal's structure and ground state.", "r²SCAN can choose the wrong magnetic order, or give one to a crystal that really has none.", "r²SCAN puts the magnetic metals Cr, Fe and Co too low in energy beside many of their compounds, so this crystal's energy above the hull may be too high."], "caution": "Some of these results are doubtful; see the notes after them.", "structure": {"cell": {"a": 4.082, "c": 14.649}, "sites": [["Na", "4e", 0, 0, 0.1717], ["Fe", "4c", 0, 0.5, 0], ["O", "2a", 0, 0, 0], ["Se", "4e", 0, 0, 0.376]], "relaxed_in": "r²SCAN", "starting_structure": "a calculated one from the Open Quantum Materials Database"}, "values": {"conductivity_W_per_m_K": null}, "ground_state": {"method": "r²SCAN", "program": "dft", "energy_above_hull_meV_per_atom": 59, "magnetic_order": "antiferromagnetic"}, "notes_on_the_results": {"notes": ["The conductivity isn't settled, since in displacements as large as thermal motion's at 600 K the cubic forces are 31.7% of the harmonic ones, and we trust force constants of the lattice at rest only up to 30%. Its phonons' widths are on average 6.9% of their frequencies. The fitted force constants give no imaginary phonon.", "The solution itself came to 1.52 W/(m K), as a mean over directions. That and the figures below may be far off, and count as no values. In our tests, crystals that were too anharmonic mostly came out at 0.4 to 0.9 times their measured conductivities, but CuI at 4 times. The force constants were fitted to the forces in 26 randomly displaced supercells, with Born charges found by perturbation theory with PBEsol+U, on the crystal as relaxed in that, with a U of 3.5 eV on Fe.", "By direction, the solution came to 1.90 W/(m K) in the plane of a and b, and 0.78 along c.", "The forces are those of the antiferromagnetic state that was calculated, at 0 K. Its spins then have less symmetry than the crystal, so the fit averages the force constants over their domains, and misses the harmonic forces by 8.3%. Heat that the spins carry is left out, and so is their scattering of phonons. That scattering would lower the lattice's part, above all where the spins are disordered. In our test at 300 K, MnF₂, MnO and MnTe, and NiO and Fe₂O₃ with a U, came out at 0.7 to 1.4 times their measured conductivities, but Cr₂O₃ at 3.4 times.", "The heat capacity is 2.33 MJ/(m³ K). In displacements as large as classical thermal motion's, the cubic forces are 32% of the harmonic ones. The strongest bonds set that figure, which says little of a loosely held atom. Over all the modes, most of which carry little heat, the phonons' widths are on average 6.9% of their frequencies, and would be 3.4% without four-phonon scattering. Four-phonon collisions make 21% of the scattering of those that carry the heat.", "Half of the heat is carried by phonons below 63 cm⁻¹, and nine tenths below 147, in a spectrum that reaches 473 and whose widest gap runs from 319 to 397. Half is carried by free paths of over 9.1 nm, in modes that hold 1.2% of the heat capacity. Half is carried by phonons that are faster than 2.5 km/s, and half by those that live longer than 2.8 ps. These medians follow whichever modes still carry the heat, so more scattering can raise them. Those figures are of the mean over directions. In the worst one, half of the heat is carried by modes that hold 0.23% of the heat capacity, and the carriers' velocities have a median component that way of 1.8 km/s, and their lifetimes a median of 5.6 ps. In the best, those are 0.81%, 2.3 km/s and 2.6 ps.", "By frequency, in steps of 20 cm⁻¹ from zero, the shares of the heat are 8, 21, 19, 19, 14, 5, 3, 3, 2 and 1%, with 5% above 200. By branch, counted from the lowest at each wavevector, the first 6 carry 23, 26, 31, 3, 2 and 1%, and the other 15 together 14%.", "These are the 8 modes with the largest shares of the heat on this mesh of 1,350 wavevectors, each with its number of equivalent wavevectors, its frequency, speed and lifetime, and their joint share: branch 3 at q = (2/15, 1/15, 1/3), ×16, 67 cm⁻¹, 4.5 km/s, 4.3 ps, 3.2%; branch 3 at q = (1/15, 0, 0), ×4, 27 cm⁻¹, 5.0 km/s, 10.0 ps, 3.0%; branch 3 at q = (1/15, 1/15, 1/3), ×8, 48 cm⁻¹, 4.5 km/s, 6.0 ps, 2.7%; branch 1 at q = (1/15, 0, 0), ×4, 13 cm⁻¹, 2.4 km/s, 37 ps, 2.5%; branch 3 at q = (1/15, 0, 1/3), ×8, 39 cm⁻¹, 3.8 km/s, 6.0 ps, 2.4%; branch 1 at q = (1/15, 0, 1/3), ×8, 24 cm⁻¹, 2.8 km/s, 11 ps, 2.2%; branch 3 at q = (1/15, 1/15, 0), ×4, 42 cm⁻¹, 5.3 km/s, 6.6 ps, 2.0%; branch 3 at q = (2/15, 1/15, 0), ×8, 64 cm⁻¹, 4.9 km/s, 4.2 ps, 1.9%. The modes nearest Γ also stand for the longer waves that the mesh misses, so their shares, and those of the lowest frequencies, depend on the mesh. The four-phonon rates are sampled at random, so the lifetime and share of a mode that is scattered mostly that way can be far off.", "It would be 38% higher without four-phonon scattering, the same with one isotope of each element, and the same by relaxation times. Tunnelling between modes gives 15% of it, or 0.23 W/(m K), which is left out of the shares of the heat above. Our own correction for the longest sound waves, which phono3py's mesh samples poorly, gives 8% of the conductivity. In grains of 100 nm, whose walls scatter every phonon, it is 1.35 W/(m K), or 89% as much. That includes 0.23 W/(m K) of tunnelling, which was calculated again with the walls' scattering added to the modes' widths. Of the heat in those grains, tunnelling aside, half is carried below 67 cm⁻¹ and nine tenths below 157, and the lowest three branches carry 77%. With tunnelling, the conductivity within such a grain is 1.69 W/(m K) along a, 1.69 along b and 0.66 along c. Tunnelling isn't calculated again for the mean values without four-phonon scattering and with one isotope of each element, but is held at 0.23 W/(m K).", "By the fitted force constants, the lowest optical mode at Γ is 101 cm⁻¹, moving the atoms mostly perpendicular to c, with 79% of its kinetic energy on Se and 21% on Na; and the lowest mode of the waves that double the cell, at the zone-boundary point q = (0, 0, 1), is 35 cm⁻¹, moving the atoms mostly perpendicular to c, with 44% of its kinetic energy on Se and 42% on Fe. Under 40 cm⁻¹ the fit can be off by tens of cm⁻¹, and can hide a weak instability. A mode can be low because its atoms are heavy, so these shares needn't show which atom is held most loosely.", "At 600 K its phonons are strongly damped. Heat then also shifts their frequencies, which is left out, and can change the value by a third or more.", "A separate calculation of its harmonic spectrum, by frozen waves, found no imaginary mode at its own wavevectors.", "The remaining notes are on the crystal's structure and ground state.", "Without a U, the gap in r²SCAN of a compound with moments on an open d shell can be several times too narrow."]}, "run_times": {"this_property": ["Drawing of randomly displaced supercells: 2 s on 4 vCPUs (Intel Xeon).", "r²SCAN single point, 30 runs (spin-polarised): from 31 s (84 atoms, 4 k-points) to 5.5 min (140 atoms, 4 k-points) on 16 vCPUs, summing to 71 min.", "PBEsol+U single point, 2 runs (28 atoms, 18 k-points, spin-polarised): 25 to 28 s each on 4 vCPUs (Intel Xeon).", "PBEsol+U single point (28 atoms, 100 k-points, spin-polarised): 26 s on 16 vCPUs (Intel Xeon).", "PBEsol+U search for the lowest filling of the orbitals (28 atoms, 9 k-points, spin-polarised, light settings): 1.9 min on 4 vCPUs (Intel Xeon).", "PBEsol+U relaxation (28 atoms, 18 k-points, spin-polarised, 5 steps): 21 s on 16 vCPUs (Intel Xeon).", "PBEsol+U single point with band energies, 5 runs (28 atoms, 100 k-points, spin-polarised): from 25 s (bands at 21 k-points) to 43 s (bands at 8 k-points) on 16 vCPUs, summing to 3.1 min.", "PBEsol+U DFPT permittivity and Born charges with their ground state (28 atoms, 36 k-points, further k-points of its own for the field's response, spin-polarised): 2.7 min on 16 vCPUs (AMD EPYC).", "phono3py and FourPhonon, phonon Boltzmann transport with three-phonon scattering and randomly sampled four-phonon processes, after a fit of force constants to given forces (7 atoms, 1,350 three-phonon q-points): 2.7 min on 16 vCPUs (Intel Xeon).", "Together these used 22 vCPU-hours."]}}